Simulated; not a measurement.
{"formula": "La3B2N5", "space_group": "P2_1/c", "property": "vacancy", "of": {"defect": "B vacancy", "site": ["B", "4e", 0.4395, 0.1421, 0.5341], "charge": 0}, "method": {"name": "r²SCAN supercell, relaxed in a fixed cell", "program": "dft", "known_error": "In 25 pure metals the vacancy's energy was 0.3 eV from the measured one on average and up to 1.1 eV off, and five vacancies other than O's in compounds with a gap were 0.2 to 1.1 eV too low; no alloy or metallic compound was checked, and of magnetic compounds only two oxides, whose O vacancies were 0.3 and 0.9 eV too high."}, "notes": ["It is in a supercell of 160 atoms that repeats every 12.3 Å.", "In the compound the chemical potential of B is at most its element's, and wherever it is lower, the vacancy costs less by as much.", "Only the neutral defect was calculated, though in a crystal with a gap a charged one may cost less.", "An element's sites are numbered in the order in which the structure lists them.", "The remaining notes are on the crystal's structure and ground state.", "The gap in r²SCAN is typically 20 to 30% too narrow, by our tests."], "structure": {"cell": {"a": 9.688, "b": 14.803, "c": 7.646, "beta": 89.97}, "sites": [["La", "4e", 0.005, 0.1101, 0.1235], ["La", "4e", 0.0112, 0.1121, 0.6296], ["La", "4e", 0.2991, 0.1931, 0.8783], ["La", "4e", 0.3177, 0.5341, 0.138], ["La", "4e", 0.3257, 0.5304, 0.6171], ["La", "4e", 0.3269, 0.7469, 0.8764], ["B", "4e", 0.0944, 0.748, 0.624], ["B", "4e", 0.2305, 0.1055, 0.3761], ["B", "4e", 0.4395, 0.1421, 0.5341], ["B", "4e", 0.4403, 0.1459, 0.2215], ["N", "4e", 0.0549, 0.236, 0.8777], ["N", "4e", 0.1384, 0.0292, 0.3758], ["N", "4e", 0.1572, 0.0208, 0.8686], ["N", "4e", 0.1615, 0.6624, 0.1214], ["N", "4e", 0.1845, 0.6674, 0.6278], ["N", "4e", 0.2869, 0.1385, 0.5454], ["N", "4e", 0.2878, 0.1407, 0.2092], ["N", "4e", 0.4757, 0.6015, 0.837], ["N", "4e", 0.4737, 0.6092, 0.4105], ["N", "4e", 0.4942, 0.6857, 0.1207]], "relaxed_in": "r²SCAN", "starting_structure": "a measured one from the Crystallography Open Database"}, "values": {"formation_energy_with_its_atom_put_in_its_element_eV": 5.18, "the_same_with_no_atom_moved_eV": 7.28, "element_as": "α-rhombohedral B (space group R-3m)", "change_of_net_moment_muB": 1.0}, "ground_state": {"method": "r²SCAN", "program": "dft", "energy_above_hull_meV_per_atom": 0, "magnetic_order": "none"}, "notes_on_the_results": {"notes": ["Of the sites that DFT relaxed, the cheapest is B3.", "Relaxing moves the nearest atoms: 3 N by between 0.58 Å inwards and 0.46 Å outwards. That counts only the distance from the site, and the whole move is up to 1.00 Å. The distances that shorten by 0.4 Å or more, to under 3.6 Å, are 1 La–N from 3.05 to 2.50 Å, 1 N–N from 2.53 to 1.36 Å, 1 La–N from 4.33 to 3.51 Å, 1 B–N from 3.59 to 2.65 Å, 1 N–N from 4.20 to 3.42 Å and 1 N–N from 4.07 to 3.58 Å.", "The crystal's gap in r²SCAN is 1.44 eV, and the vacancy leaves no level deep in it, and no free electrons or holes. Its empty levels lie down to about 0.3 eV under the conduction band.", "A learned potential (PET-OMat) gave DFT its first guesses. It also pushed the atoms around this vacancy to look for other minima, and the lowest that it reached in that way led DFT to a higher form. 18 further starting structures for DFT, on three of the sites, had a new bond between two of the vacancy's anions, or one anion moved into the empty site. One of the first kind gave the lowest form. Such a starting structure might lower another site too. Also relaxed: B4 from the undistorted crystal, 0.01 eV higher (its largest move is N's 0.63 Å and its shortest new contact is N–N at 1.36 Å); B3 from a pushed guess, 0.23 eV higher (its largest move is N's 1.60 Å, its shortest new contact is N–N at 1.44 Å and its highest filled level lies about 1.4 eV above the valence band); B4 from a starting structure with bonded anions, 0.28 eV higher (its largest move is N's 0.98 Å and its shortest new contact is N–N at 1.37 Å); B4 from a pushed guess, 0.43 eV higher; B2 from a starting structure with bonded anions, 0.58 eV higher; B3 from a starting structure with bonded anions, 0.60 eV higher; B2 from a starting structure with bonded anions, 0.72 eV higher; B4 from a starting structure with bonded anions, 0.83 eV higher; B2 from a starting structure with bonded anions, 0.89 eV higher; B4 from a starting structure with an anion in the empty site, 1.06 eV higher; B3 from a starting structure with an anion in the empty site, 1.09 eV higher; B2 from a pushed guess, 1.12 eV higher; and 6 more. A further site was relaxed only with that potential, which puts B1 higher, though it can misrank them."]}, "run_times": {"this_property": ["Choice of a supercell: 1 s on 16 vCPUs (Intel Xeon).", "The learned potential PET-OMat, relaxations of a supercell with a vacancy (159 atoms, 4 defect positions): 2.7 min on 16 vCPUs (AMD EPYC).", "r²SCAN relaxation in a fixed cell, 38 runs (4 k-points): from 77 s (160 atoms, 6 steps) to 8.6 min (159 atoms, spin-polarised, 15 steps) on 16 vCPUs, summing to 1.7 h.", "r²SCAN single point, 54 runs: from 23 s (80 atoms, 8 k-points) to 2.9 min (159 atoms, 8 k-points, spin-polarised) on 16 vCPUs, summing to 94 min.", "Together these used 54 vCPU-hours.", "Its runs, timed or not, include those on the perfect crystal, but not any shared ones behind its element's energy."]}}